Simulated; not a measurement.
{"formula": "CrFe2Co", "space_group": "P4/mmm", "property": "relaxed structure and formation energy", "method": {"name": "r²SCAN", "program": "dft", "known_error": "On magnetic metals in our tests, it missed measured formation enthalpies by 0.08 eV per atom and volumes by 2% on average. Its competing phases and elements may have used any of our builds. Put on one zero, their energies agreed within 0.13 meV per atom in nine of ten, but about one magnetic run in fifty ended in another state."}, "notes": ["A learned potential took the relaxation's first steps, and DFT finished it. No distortion of lower symmetry was looked for, except any that an order of spins or orbitals brings, so the crystal may be unstable against one.", "The hull is built from a list of measured and predicted phases of these elements, in the same method. Most of those were relaxed by a learned potential and then loosely by DFT, which in a few left the potential's cell as it was.", "In our tests the cohesive energies of 22 transition metals missed by 0.4 eV per atom on average, and a compound carries its elements' errors in proportion.", "The states at the Fermi level are averaged over about 0.1 eV.", "r²SCAN puts the magnetic metals Cr, Fe and Co too low in energy beside many of their compounds, so one that has been made can seem unstable, most of all where that element is among its competing phases. In our tests, the formation energies of CoSb, Co₂P, Zr₂Co, HfCo₂, FeGe, FeSi and Cr₃Si lay about 0.1 to 0.2 eV per atom above measured ones, but those of Pt's alloys with Cr or Fe (CrPt₃, FePt, FePt₃ and Fe₃Pt) lay about as far below.", "r²SCAN can give a metal moments that are too large, or that the real one lacks, and can choose the wrong order."], "structure": {"cell": {"a": 3.646, "c": 3.525}, "sites": [["Cr", "1a", 0, 0, 0], ["Fe", "2e", 0, 0.5, 0.5], ["Co", "1c", 0.5, 0.5, 0]], "relaxed_in": "r²SCAN", "before_relaxation": {"source": "a calculated one from the Alexandria database", "space_group": "P4/mmm", "cell": {"a": 3.567, "c": 3.546}, "sites": [["Cr", "1a", 0, 0, 0], ["Fe", "2e", 0, 0.5, 0.5], ["Co", "1c", 0.5, 0.5, 0]]}}, "values": {"formation_energy_eV_per_atom": 0.1, "energy_above_hull_meV_per_atom": 224, "cohesive_energy_eV_per_atom": 4.29, "band_gap_eV": 0.0, "states_at_fermi_level_per_eV_per_atom": 0.63, "unenhanced_sommerfeld_coefficient_mJ_per_K2_per_mol_of_atoms": 1.48, "density_g_per_cm3": 7.89, "volume_Å3_per_atom": 11.72, "magnetic_order": "ferrimagnetic", "kind_of_order_is_decided_in_this_method": true, "net_moment_μB_per_formula_unit": 2.83, "dimensions_of_bonding": 3, "is_polar": false, "nearest_neighbours_Å": {"Cr–Fe": 2.54, "Fe–Co": 2.54}, "neighbours": {"Cr": "8 Fe at 2.54 Å and 4 Co at 2.58 Å [cuboctahedron]", "Fe": "4 Cr at 2.54 Å, 4 Co at 2.54 Å and 4 Fe at 2.58 Å [cuboctahedron]", "Co": "8 Fe at 2.54 Å and 4 Cr at 2.58 Å [cuboctahedron]"}, "shortest_distances_of_other_pairs_Å": {"Cr–Cr": 3.53, "Co–Co": 3.53}, "lowest_mixture_of_other_formulas": [{"formula": "Fe5Co3", "space_group": "Im-3m", "share_of_atoms": 0.4, "formation_energy_eV_per_atom": -0.182, "structure_is_from": "the Materials Project"}, {"formula": "Fe5Co2", "space_group": "R-3m", "share_of_atoms": 0.35, "formation_energy_eV_per_atom": -0.146, "structure_is_from": "Alexandria"}, {"formula": "Cr", "share_of_atoms": 0.25}], "energy_above_that_mixture_meV_per_atom": 224}, "notes_on_the_results": {"notes": ["The formation energy is relative to antiferromagnetic bcc Cr, ferromagnetic bcc Fe and ferromagnetic fcc Co (lower in r²SCAN than its usual form).", "Another structure of this formula, one built by analogy with a form of CrMn₂Co, in space group Fm-3m, lies 9 meV per atom above the crystal."]}, "run_times": {"relaxation_and_ground_state": ["The learned potential PET-OMat, first guess at the structure, which DFT may not use (4 atoms): 10 s on 4 vCPUs (AMD EPYC).", "r²SCAN single point (4 atoms, 200 k-points, spin-polarised): 38 s on 4 vCPUs (AMD EPYC).", "r²SCAN relaxation (4 atoms, 864 k-points, spin-polarised, 8 steps): 19 s on 4 vCPUs (AMD EPYC).", "r²SCAN relaxation, 3 runs (spin-polarised): from 16 s (4 atoms, 4,212 k-points, 5 steps) to 23 s (8 atoms, 10×10×10 k-mesh, 4 steps) on 16 vCPUs (AMD EPYC), summing to 60 s.", "r²SCAN single point, 13 runs (spin-polarised, light settings): from 5 s (4 atoms, 896 k-points) to 27 s (8 atoms, 448 k-points) on 4 vCPUs (AMD EPYC), summing to 2.6 min.", "r²SCAN single point, 2 runs (8 atoms, spin-polarised): 10 s (8×8×8 k-mesh, light settings) and 14 s (10×10×10 k-mesh) on 16 vCPUs (AMD EPYC).", "r²SCAN single point with band energies (4 atoms, 4,212 k-points, bands at 397 k-points, spin-polarised): 13 s on 16 vCPUs (AMD EPYC).", "Together these used 41 vCPU-minutes."]}}